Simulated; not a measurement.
{"formula": "BaIn2Al2", "space_group": "P4/nmm", "property": "electric field gradients and quadrupole couplings", "method": {"name": "r²SCAN", "program": "dft", "known_error": "In our tests on 74 crystals, 83 quadrupole couplings of various elements lay typically 10% from the measured ones, and within 25% four times in five, though small ones can be far off."}, "notes": ["The gradients are for atoms at rest. Vzz is the tensor's principal value of largest size. A coupling is the size of eQVzz/h, for the isotope's tabulated quadrupole moment Q (Stone, IAEA, INDC(NDS)-0833, 2021). A site's number counts its element's sites in the structure's order.", "Spin–orbit coupling is left out, which can move the gradients at and beside In. In our tests it moved some heavy elements' by next to nothing, and Bi's in Bi₂Se₃ by over half.", "At Ba, In1 and In2, a coarser mesh of k-points may change the gradient by up to a quarter, or by 0.04 × 10²¹ V/m² where it is small."], "caution": "The crystal's structure or ground state is in some doubt; see the notes after the results.", "structure": {"origin_choice": 2, "cell": {"a": 4.79, "c": 11.624}, "sites": [["Ba", "2c", 0.25, 0.25, 0.2515], ["In", "2a", 0.75, 0.25, 0], ["In", "2c", 0.25, 0.25, 0.631], ["Al", "2b", 0.75, 0.25, 0.5], ["Al", "2c", 0.25, 0.25, 0.8671]], "relaxed_in": "r²SCAN", "starting_structure": "a calculated one from the Alexandria database"}, "values": {"sites": {"Ba": {"Vzz_1e21_V_per_m2": 3.35, "asymmetry": 0.0, "isotope": "137Ba", "quadrupole_coupling_size_MHz": 19.1, "highest_NQR_line_MHz": 9.57}, "In1": {"Vzz_1e21_V_per_m2": -11.3, "asymmetry": 0.0, "isotope": "115In", "quadrupole_coupling_size_MHz": 212, "highest_NQR_line_MHz": 35.3}, "In2": {"Vzz_1e21_V_per_m2": -2.44, "asymmetry": 0.0, "isotope": "115In", "quadrupole_coupling_size_MHz": 45.6, "highest_NQR_line_MHz": 7.59}, "Al1": {"Vzz_1e21_V_per_m2": -1.95, "asymmetry": 0.0, "Vzz_axis": "along c", "isotope": "27Al", "quadrupole_coupling_size_MHz": 6.92, "highest_NQR_line_MHz": 2.08}, "Al2": {"Vzz_1e21_V_per_m2": -0.5, "asymmetry": 0.0, "Vzz_axis": "along c (towards a neighbouring In)", "isotope": "27Al", "quadrupole_coupling_size_MHz": 1.79, "highest_NQR_line_MHz": 0.536}}}, "ground_state": {"method": "r²SCAN", "program": "dft", "energy_above_hull_meV_per_atom": 18, "magnetic_order": "none"}, "notes_on_the_results": {"notes": ["By Löwdin's projections, Al1's p orbital along the axis of Vzz holds 0.75 electrons, and the two across it 0.61 each on average; Al2's p orbital along the axis of Vzz holds 0.73 electrons, and the two across it 0.71 each on average. These counts move charge from anions to cations, so they compare only between sites with like neighbours, and to about 0.03 electron. In our tests an imbalance of under 0.2 electron followed the gradient poorly.", "The remaining notes are on the crystal's structure and ground state.", "Another structure of this formula, one from OQMD in space group I4/mmm, lies 11 meV per atom below the crystal."]}, "run_times": {"this_property": ["r²SCAN single point with electric field gradients, 2 runs (10 atoms): 7 s (726 k-points) and 23 s (1,440 k-points) on 16 vCPUs.", "r²SCAN single point (10 atoms, 384 k-points): 31 s on 4 vCPUs (Intel Xeon).", "Together these used 10 vCPU-minutes."]}}